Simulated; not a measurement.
{"formula": "SrCaTiNbO6", "space_group": "F-43m", "property": "a calculation that gave no result", "of": {"calculation": "magnetocrystalline anisotropy", "settings": {"functional": "r2SCAN", "self-consistent": false}}, "method": {"name": "magnetocrystalline anisotropy, for the crystal as relaxed in r²SCAN+U (U = 1.4 eV on Ti)", "program": "dft"}, "notes": ["The remaining notes are on the crystal's structure and ground state.", "r²SCAN+U can choose the wrong magnetic order, or give one to a crystal that really has none."], "caution": "The crystal's structure or ground state is in some doubt; see the notes after the results.", "structure": {"cell": {"a": 7.904}, "sites": [["Sr", "4a", 0, 0, 0], ["Ca", "4b", 0.5, 0.5, 0.5], ["Ti", "4c", 0.25, 0.25, 0.25], ["Nb", "4d", 0.75, 0.75, 0.75], ["O", "24g", 0.0018, 0.25, 0.25]], "relaxed_in": "r²SCAN+U (U = 1.4 eV on Ti)", "starting_structure": "a calculated one from the Materials Project"}, "ground_state": {"method": "r²SCAN+U", "program": "dft", "energy_above_hull_meV_per_atom": 53, "magnetic_order": "ferromagnetic", "kind_of_order_is_decided_in_this_method": false}, "notes_on_the_results": {"notes": ["No orbital moments are given, since its moments vanish in this functional. By its cubic symmetry the crystal has no anisotropy of second order.", "The remaining notes are on the crystal's structure and ground state.", "The magnetic order is undecided, since the lowest states are too close to rank with confidence.", "The crystal comes out as a metal with its U, which suits insulators: a U favours moments, and an order of charges or orbitals that would open a gap can be missed."]}, "run_times": {"this_calculation": ["r²SCAN single point with force-theorem magnetic anisotropy, stopped by an error, 3 runs (10 atoms, 7×7×7 k-mesh, spin-polarised): 19 to 34 s each on 16 vCPUs (AMD EPYC), summing to 77 s."]}}